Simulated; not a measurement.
{"formula": "K2NaUTe4", "space_group": "P2/m", "property": "refractive index and optical absorption", "method": {"name": "r²SCAN+rVV10 by independent particles, moved to HSE06's gap, without excitons, local fields, phonons or spin–orbit coupling", "program": "dft", "known_error": "We have no test on magnets, and in our tests on 54 other crystals with direct gaps over 1.2 eV, it missed the refractive index measured below the gap by 3% on average."}, "notes": ["Spin–orbit coupling, which is left out, splits a partly filled f shell, and may change the gap and this spectrum markedly.", "The onsets share the error of HSE06's gap. We have no test on such magnets, and in our tests on four magnetic dioxides of actinides HSE06 missed the measured gap by 0.3 eV on average.", "The remaining notes are on the crystal's structure and ground state.", "A partly filled 5f shell has several states in r²SCAN, and a calculation can end in one that is up to 0.1 eV per atom above the lowest, with another gap and another ranking of the magnetic orders.", "The ground state's moments on uranium are the spins alone, without the orbital moments that spin–orbit coupling brings. The real moments on uranium, and their order, may be quite different, or they may vanish.", "r²SCAN+rVV10 can choose the wrong magnetic order, or give one to a crystal that really has none."], "caution": "The crystal's structure or ground state is in some doubt; see the notes after the results.", "structure": {"cell": {"a": 7.835, "b": 4.571, "c": 8.368, "beta": 107.71}, "sites": [["K", "1a", 0, 0, 0], ["K", "1e", 0.5, 0.5, 0], ["Na", "1f", 0, 0.5, 0.5], ["U", "1g", 0.5, 0, 0.5], ["Te", "2m", 0.2615, 0, 0.7098], ["Te", "2n", 0.2791, 0.5, 0.2932]], "relaxed_in": "r²SCAN+rVV10", "starting_structure": "a calculated one from the Alexandria database"}, "values": {"refractive_index_at_long_wavelengths": 2.68, "electronic_permittivity": 7.16, "refractive_index_at_589_nm": 2.62, "refractive_index_at_589_nm_by_polarisation": {"along b": 2.36, "at 53° from a": 2.4, "at 35° from c": 3.07}, "birefringence_at_long_wavelengths": 0.446, "birefringence_at_589_nm": 0.711, "abbe_number": null, "onset_of_direct_absorption_at_1_per_μm_eV": 1.08, "onset_above_band_gap_eV": 0.04, "onset_of_direct_absorption_at_10_per_μm_eV": 1.7, "direct_absorption_at_589_nm_per_μm": 18, "efficiency_of_an_ideal_solar_cell_0.5_μm_thick_by_direct_absorption_percent": 30.3}, "ground_state": {"method": "r²SCAN+rVV10", "program": "dft", "energy_above_hull_meV_per_atom": 46, "magnetic_order": "antiferromagnetic"}, "notes_on_the_results": {"notes": ["Every transition is moved up by 0.50 eV, which makes the least direct gap 1.06 eV, as in HSE06. The band gap in HSE06 is 1.03 eV, and without phonons nothing is absorbed between the two.", "The transition across r²SCAN+rVV10's least direct gap is forbidden or nearly so: its Kane energy 2|p|²/m is under 0.01 eV. No transition at that point up to 3.0 eV higher has a mean Kane energy of 1 eV.", "Some polarisation reaches 1 per μm at 1.06 eV, and at 1.20 eV all of them do, a spread of 0.14 eV. The first polarisation lies at 33° from a and the last along b, 90° apart.", "Up to 8 eV, the mean ε₂, smoothed by 0.1 eV, has 5 peaks, of which the lowest in energy and the most prominent are 4.4 at 1.9 eV, 5.7 at 3.3 eV, 6.0 at 4.3 eV and 6.4 at 6.2 eV.", "Light of 589 nm lies above the direct gap, so the index there is the real part of a complex one, which we haven't tested and which can change fast with the wavelength. The mean index doesn't rise from 656 nm to 486, where it is 2.83 and 2.68, so it has no Abbe number.", "Sunlight (AM1.5G) offers 46.6 mA/cm² above the band gap of 1.03 eV, of which a film 500 nm thick on a mirror, with no reflection at its front, absorbs 44.6. With only the radiative loss of a perfect absorber with that gap, a film's efficiency would be 30.3%.", "In a magnet one shift for all transitions is crude, and those within an ion's own shell, which colour many such crystals, are missing. With uranium, spin–orbit coupling could lower the edge by anything from almost nothing to about 1.2 eV, and no value from this spectrum is corrected for that. If p, d or f levels of uranium and Te form a band edge, spin–orbit coupling mixes them, which can brighten a weak or forbidden transition, though not one that parity forbids, and can shrink the spread between polarisations. r²SCAN+rVV10 misplaces the f levels of uranium, so the transitions from or to them are unreliable.", "The remaining notes are on the crystal's structure and ground state.", "In r²SCAN+rVV10, a gap as narrow as this crystal's is often half the real one, or less."]}, "run_times": {"this_property": ["HSE06 single point with band energies, 2 runs (16 atoms, 20 k-points, bands at 11 k-points, spin-polarised): 10 to 17 min each on 32 vCPUs.", "PBEsol+U single point, 2 runs (16 atoms, 6 k-points, spin-polarised): 30 s to 3.1 min each on 4 vCPUs (Intel Xeon).", "PBEsol+U search for the lowest filling of the orbitals (16 atoms, 6 k-points, spin-polarised, light settings): 1.9 min on 4 vCPUs (AMD EPYC).", "r²SCAN+rVV10 single point with independent-particle optics, 2 runs (16 atoms, 64 k-points, spin-polarised): 4.0 min (1 k-point for the optics, 52 empty bands) and 47 min (121 empty bands, k·p interpolation between the k-points) on 16 vCPUs (Intel Xeon).", "Together these used 29 vCPU-hours."]}}